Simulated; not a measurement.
{"formula": "AlN", "space_group": "P6_3mc", "property": "the optical frequencies, with the atoms that move in each", "method": {"name": "lattice dynamics at Γ, starting from the crystal as relaxed in r²SCAN", "program": "our DFT code", "run_in": "r²SCAN", "as_run": ["Our DFT code calculated the vibrations at Γ by perturbation theory in r²SCAN, for the relaxed crystal."], "in_general": "The harmonic frequencies at the zone centre of the primitive cell are calculated in the ground state's own method and magnetic order, for a metal or an insulator. They leave out the longitudinal shift, anharmonicity and the rest of the zone, so they can't show that a crystal is stable. Against 15 or more crystals' measurements, r²SCAN's and HSE06's highest frequency was typically 2 or 3% off, more if soft. Our DFT code gives the force constants, or VASP the forces on displaced atoms, from which our own scripts take them. The scripts impose the crystal's symmetry and the acoustic sum rule, and find the modes."}, "notes": ["Our DFT code calculated the vibrations at Γ by perturbation theory in r²SCAN, for the relaxed crystal."], "values": {"lowest_optical_vibration_at_Γ_in_cm⁻¹": 250, "highest_vibration_at_Γ_without_the_longitudinal_shift_in_cm⁻¹": 740}, "structure": {"cell": {"a": 3.107, "c": 4.978}, "sites": [["Al", "2b", "1/3", "2/3", 0], ["N", "2b", "1/3", "2/3", 0.3816]], "relaxed_in": "r²SCAN", "starting_structure": "a measured one from the Crystallography Open Database"}, "notes_on_the_results": {"notes": ["Optical vibrations at Γ in cm⁻¹, each with the element that has the largest share of its kinetic energy: 250 (×2, 71% Al), 559 (100% Al), 621 (66% N), 664 (×2, 71% N), 677 (×2, 66% N), 740 (100% N). In a polar crystal these are the transverse frequencies.", "Each element's frequency in cm⁻¹, if one of its atoms moved in every primitive cell, all in step, with the other atoms held, as a root mean square over sites and directions: Al 428 and N 587. That leaves out the forces between an atom and its own copies, the nearest 3.1 Å away, so an atom that moved alone could be far faster. The root mean square of all the frequencies at Γ, with the three acoustic ones as zero, is 514 cm⁻¹."]}, "run_times": {"this_calculation": ["Our DFT code, r²SCAN DFPT Γ-point phonons with their ground state (4 atoms, 320 k-points): 22 s on 4 vCPUs (Intel Xeon)."]}}